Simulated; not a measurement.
{"formula": "Mg2CdZnS4", "space_group": "I-42m", "property": "point defect", "of": {"defect": "Zn vacancy"}, "method": {"name": "HSE06 supercell at one k-point, with the atoms held where r²SCAN left them after a search in PBEsol, and corrected for its size", "program": "VASP 6.6.1, with our DFT code for the band gap and the permittivities, and pydefect 0.10.1 for the correction", "known_error": "This sort of defect wasn't checked systematically, but donors' levels deeper than 0.1 eV were 0.3 eV from measured ones on average, and anion vacancies' 0.5 eV; it binds localised holes less deeply than our study in r²SCAN, by up to 2 eV in the widest gaps."}, "notes": ["Charges from +4 to −2 were calculated, in a supercell of 48 atoms whose images lie 10.6 Å apart. There, at one mean-value k-point, away from Γ, VASP relaxed 42 defect structures with PBEsol, and then, with r²SCAN, the best at each charge that the defect held. A relaxation stops, often at its first step in the second functional, once it is predicted to gain under 4 meV more in the first or 8 meV in the second, and that gain is counted. One that runs out of steps may have up to 50 meV left. The size correction (after Kumagai and Oba) uses a static permittivity of 7.4 to 7.5 by axis.", "At a charge of 0 or above, the vacancy's holes can bond the anions around it in many ways. So further starting structures brought those anions together, or moved one towards the empty site. The most promising new structures, if any, were also relaxed in r²SCAN, and count where it finds them clearly lower. A still lower one isn't ruled out.", "Only the nearest neighbours are listed, so longer bonds may be left out.", "The remaining notes are on the crystal's structure and ground state.", "The gap in r²SCAN is typically 20 to 30% too narrow, by our tests."], "caution": "Some of these results are doubtful; see the notes after them.", "values": {"host_band_gap_eV": 3.46, "stable_charges": [2, 0, -2], "further_charges_may_be_stable": true, "transition_levels": [{"charges": "+2/0", "above_valence_band_eV": 0.89, "below_conduction_band_eV": 2.57}, {"charges": "0/-2", "above_valence_band_eV": 1.57, "below_conduction_band_eV": 1.89}]}, "structure": {"cell": {"a": 5.669, "c": 11.184}, "sites": [["Mg", "4d", 0, 0.5, 0.25], ["Cd", "2a", 0, 0, 0], ["Zn", "2b", 0, 0, 0.5], ["S", "8i", 0.2348, 0.2348, 0.3748]], "relaxed_in": "r²SCAN", "starting_structure": "a calculated one from the Alexandria database"}, "ground_state": {"method": "r²SCAN", "program": "our DFT code", "energy_above_hull_meV_per_atom": 22, "magnetic_order": "none"}, "notes_on_the_results": {"notes": ["VASP then ran HSE06 on seven of the defect's structures and on the perfect cell, with the atoms held. Those are the states that were stable in r²SCAN or might become so, and the hybrid hasn't tested any other charge. The valence-band top is the perfect cell's highest level, moved by r²SCAN's step from its k-point to the true top, and the gap of 3.5 eV is HSE06's by our DFT code.", "As the Fermi level rises through the gap, the defect's charge goes from +2 to 0, then −2. (+2/0) lies 0.89 eV above the valence-band top and 2.57 eV below the conduction-band bottom. It takes more than one electron at once, and there the charge +1 lies at most 0.89 eV higher (which is what a free hole adds to the charge of 0), so the size of any negative U isn't known. (0/−2) lies 1.57 eV above the valence-band top and 1.89 eV below the conduction-band bottom. It takes more than one electron at once (negative U), and there the charge −1 lies 0.11 eV higher.", "Counting from the valence-band top, the study from r²SCAN's energies, in the same gap, has (+3/+2) at 0.02 eV; (+2/0) at 0.82 eV; (0/−1) unsettled at 0.97 eV; (−1/−2) at 1.95 eV. That study's energy at a charge of −1 isn't plain r²SCAN's, whose self-interaction tends to spread a carrier. The trapped hole's energy is taken from its orbital, as calculated in the same structure without that carrier.", "At a charge of −2, its 4 nearest S (at first 2.35 Å away) move by under 0.05 Å on average. At a charge of 0, its 4 nearest S (at first 2.35 Å away) move by up to 0.5 Å inwards, and two S have formed a bond of 2.12 Å. At a charge of +2, one S atom nearby moves 2.2 Å, into the empty site, and then has 2 S at 2.09 Å.", "With self-interaction taken out, the study in r²SCAN traps a hole 1.95 eV from the valence-band top, at a charge of −1. Methods can differ by half an eV or more on such a carrier, even on one structure.", "HSE06 often makes so wide a gap too narrow, by a few tenths of an eV or, in the widest, by over 2 eV, so levels may lie further from one edge or both than is given, and one just inside the true gap may be missed."]}, "run_times": {"this_property": ["Our DFT code, r²SCAN single point (8 atoms, 75 k-points): 8 s on 4 vCPUs (AMD EPYC).", "Our DFT code, HSE06 single point (8 atoms, 75 k-points): 28 s on 16 vCPUs (AMD EPYC).", "Our DFT code, r²SCAN single point with band energies (8 atoms, 5×5×5 k-mesh, bands at 4 k-points): 10 s on 4 vCPUs (AMD EPYC).", "Our DFT code, r²SCAN DFPT Γ-point phonons, permittivity and Born charges with their ground state (8 atoms, 75 k-points, further k-points of its own for the field's response): 15 s on 16 vCPUs (AMD EPYC).", "pydefect, finite-size charge corrections, 55 runs: 2 to 6 s each on 4 vCPUs, summing to 2.6 min.", "Its runs, timed or not, include those on the perfect crystal, and the semilocal search for the defect's structures."]}}